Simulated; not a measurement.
{"formula": "Pb2Np3S8", "space_group": "C2/m", "property": "Bader charges", "method": {"name": "r²SCAN+rVV10, with Bader's analysis of the density", "program": "our DFT code", "known_error": "In our tests on over 100 crystals, our DFT code's and VASP's mean charges of an element differed by 0.01 e in the median, and by about 0.3 e at most, in perchlorates, where our DFT code's match a calculation with all the electrons."}, "notes": ["A Bader charge is not an oxidation state: in a salt it's usually smaller, and in an alloy it also counts how the atoms share the space.", "Our own script averages the atoms' charges, and gives any maximum of the density on a bond between two like atoms of a non-metal or metalloid to those atoms.", "The values leave out spin–orbit coupling.", "The remaining notes are on the crystal's structure and ground state.", "A partly filled 5f shell has several states in r²SCAN, and a calculation can end in one that is up to 0.1 eV per atom above the lowest, with another gap and another ranking of the magnetic orders.", "The ground state's moments on neptunium are the spins alone, without the orbital moments that spin–orbit coupling brings. The real moments on neptunium, and their order, may be quite different, or they may vanish.", "r²SCAN puts the filled 5f levels of neptunium too high and the empty ones too low, so the real gap may be much wider than r²SCAN's.", "r²SCAN+rVV10 can choose the wrong magnetic order, or give one to a crystal that really has none."], "values": {"mean_charges_e": {"Pb": 1.18, "Np": 2.04, "S": -1.06}, "mean_basin_volumes_Å3": {"Pb": 27.0, "Np": 19.2, "S": 31.9}}, "structure": {"cell": {"a": 14.085, "b": 8.028, "c": 6.882, "beta": 109.22}, "sites": [["Pb", "4i", 0.2691, 0, 0.841], ["Np", "2a", 0, 0, 0], ["Np", "4h", 0, 0.2582, 0.5], ["S", "4i", 0.1071, 0, 0.4088], ["S", "4i", 0.3846, 0, 0.5536], ["S", "8j", 0.1139, 0.2294, 0.9004]], "relaxed_in": "r²SCAN+rVV10", "starting_structure": "a calculated one from the Alexandria database"}, "ground_state": {"method": "r²SCAN+rVV10", "program": "our DFT code", "energy_above_hull_meV_per_atom": 95, "magnetic_order": "antiferromagnetic"}, "run_times": {"this_property": ["Our DFT code, r²SCAN+rVV10 single point with Bader charges (26 atoms, 72 k-points, spin-polarised): 16 min on 32 vCPUs (Intel Xeon)."]}}